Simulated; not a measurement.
{"formula": "La2(CN2)NCl", "space_group": "Cmmm", "property": "Seebeck coefficient against doping and temperature", "of": {"carriers": "holes"}, "method": {"name": "Boltzmann equation at a constant relaxation time, on HSE06's bands with spin–orbit coupling, as our own script fitted them to its levels and r²SCAN's", "program": "The DFT code and BoltzTraP2 26.3.1", "known_error": "In our only tests with gaps over 1 eV in r²SCAN, on three oxides and TiCoSb, whose gaps reach 2.2 eV, it fell short of all 14 measured coefficients, typically by a third."}, "notes": ["BoltzTraP2 interpolated the bands from 150 k-points that symmetry leaves distinct, and misses further points near the edges by about 1 meV.", "Each mass is that of one parabolic band with as many holes and the same conductivity or Seebeck coefficient.", "While one sign of carrier conducts, the coefficient depends on how the relaxation time changes with energy, and not on its length. The second set of values has scattering in proportion to the density of states, which in doped crystals missed measurements by more, nearly always falling short, and sometimes had the wrong sign.", "The highest power factor is sought among the dopings of 10¹⁷ to 10²¹ per cm³ that give the coefficient the carriers' own sign, and leave the Fermi level within 0.5 eV of the gap.", "Doping only moves the Fermi level in the static crystal's bands, which is crude at 10²¹ per cm³. Phonon drag and polarons are left out, and whether the crystal can be so doped or so heated isn't calculated.", "The remaining notes are on the crystal's structure and ground state.", "The gap in r²SCAN is typically 20 to 30% too narrow, by our tests."], "caution": "Some of these results are doubtful; see the notes after them.", "structure": {"cell": {"a": 9.632, "b": 13.447, "c": 3.945}, "sites": [["La", "4g", 0.2116, 0, 0], ["La", "4j", 0, 0.3619, 0.5], ["C", "4e", 0.25, 0.25, 0], ["N", "4h", 0.3441, 0, 0.5], ["N", "8p", 0.1729, 0.3225, 0], ["Cl", "4j", 0, 0.1227, 0.5]], "relaxed_in": "r²SCAN", "starting_structure": "a measured one from the Crystallography Open Database"}, "values": {"net_doping_per_cm3": [1e+18, 1e+19, 1e+20, 1e+21], "seebeck_coefficient_microvolt_per_K": {"300 K": [562, 366, 185, 43], "600 K": [651, 453, 258, 74], "900 K": [688, 490, 293, 98]}, "seebeck_coefficient_with_scattering_by_density_of_states_microvolt_per_K": {"300 K": [486, 291, 122, 55], "600 K": [606, 409, 224, 90], "900 K": [669, 471, 278, 105]}, "seebeck_coefficient_by_axis_microvolt_per_K": {"a": {"300 K": [528, 332, 148, -6], "600 K": [601, 403, 207, 18], "900 K": [640, 441, 244, 68]}, "b": {"300 K": [540, 344, 162, -2], "600 K": [614, 416, 219, 26], "900 K": [652, 454, 257, 84]}, "c": {"300 K": [574, 378, 197, 50], "600 K": [664, 466, 271, 81], "900 K": [698, 500, 302, 100]}}, "conductivity_over_relaxation_time_1e18_per_ohm_m_s": {"300 K": [0.021, 0.21, 2.0, 16], "600 K": [0.018, 0.18, 1.8, 15], "900 K": [0.017, 0.17, 1.6, 14]}, "conductivity_over_relaxation_time_by_axis_1e18_per_ohm_m_s": {"a": {"300 K": [0.0077, 0.076, 0.64, 2.2], "600 K": [0.0048, 0.047, 0.43, 1.9], "900 K": [0.0034, 0.034, 0.32, 1.7]}, "b": {"300 K": [0.012, 0.12, 1.1, 4.6], "600 K": [0.0083, 0.082, 0.76, 3.9], "900 K": [0.0062, 0.062, 0.59, 3.6]}, "c": {"300 K": [0.044, 0.44, 4.3, 41], "600 K": [0.042, 0.42, 4.2, 39], "900 K": [0.04, 0.4, 4.0, 37]}}, "fermi_level_below_the_valence_band_top_eV": {"300 K": [-0.1, -0.04, 0.03, 0.18], "600 K": [-0.26, -0.14, -0.02, 0.18], "900 K": [-0.45, -0.27, -0.08, 0.17]}, "conductivity_mass_in_electron_masses": {"300 K": [1.3, 1.3, 1.4, 1.8], "600 K": [1.5, 1.5, 1.6, 1.9], "900 K": [1.7, 1.7, 1.7, 2.0]}, "seebeck_mass_in_electron_masses": {"300 K": [1.7, 1.7, 1.8, 1.4], "600 K": [1.7, 1.7, 1.7, 1.3], "900 K": [1.5, 1.5, 1.5, 1.2]}, "highest_power_factor_over_relaxation_time_1e10_W_per_m_K2_s": {"300 K": 7.5, "600 K": 15, "900 K": 19}, "doping_at_that_power_factor_per_cm3": {"300 K": 2e+20, "600 K": 3e+20, "900 K": 4e+20}, "seebeck_coefficient_at_that_power_factor_microvolt_per_K": {"300 K": 135, "600 K": 171, "900 K": 179}, "gap_of_these_bands_eV": 2.74}, "ground_state": {"method": "r²SCAN", "program": "dft", "energy_above_hull_meV_per_atom": 0, "magnetic_order": "none"}, "notes_on_the_results": {"notes": ["The bands are r²SCAN's, corrected by a fit to HSE06's own levels at 40 k-points. Near the edges the fit misses a point that is left out of it by about 3 meV, on average.", "The bands have a gap of 2.74 eV, against a gap of 2.11 eV in r²SCAN with spin–orbit coupling. HSE06 places f bands only roughly, so these results would be unreliable if the narrow f bands of La lay near a band edge, which this calculation doesn't tell.", "Within 0.3 eV of their top, the valence bands have maxima at the zone-boundary point k = (0, 0, 0.5) (one valley). Here k is in the reciprocal axes of the conventional cell. Valleys with a barrier of under 15 meV between them count as one.", "The values without an axis are for grains of all orientations side by side. It can conduct under 5% as well along a as it does at best, so the coefficient there is of little use."]}, "run_times": {"this_property": ["r²SCAN+SOC single point with band energies, 6 runs (14 atoms, 40 k-points): from 8 s (bands at 4 k-points) to 29 s (bands at 70 k-points) on 16 vCPUs (AMD EPYC), summing to 1.7 min.", "Gaussian-process model of a hybrid's correction to the bands, 3 runs: 1 to 2 s each on 4 vCPUs (AMD EPYC), summing to 4 s.", "HSE06+SOC single point with band energies, 2 runs (14 atoms, 20 k-points, light settings): 1.8 min (bands at 13 k-points) and 2.1 min (bands at 18 k-points) on 16 vCPUs (AMD EPYC).", "BoltzTraP2, band interpolation and Boltzmann transport (14 atoms, 6 bands, 150 irreducible k-points): 4 s on 4 vCPUs (AMD EPYC).", "BoltzTraP2, band interpolation and search for valleys (14 atoms, 6 bands, 150 irreducible k-points): 2 s on 4 vCPUs (AMD EPYC).", "Together these used 91 vCPU-minutes."]}}